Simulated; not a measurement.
{"formula": "V6O5F19", "space_group": "P1", "property": "band gap", "method": {"name": "HSE06, without phonons or spin–orbit coupling", "program": "dft", "known_error": "In our tests on seven magnetic oxides of Ti or V, HSE06's gap was 0.9 to 2.2 eV wider than the measured one."}, "notes": ["Whether the gap is direct is judged in the zone of the magnetic cell, which is twice as large as the crystal's primitive cell and folds its bands.", "Excitations within a partly filled d shell can absorb light far below this gap.", "The remaining notes are on the crystal's structure and ground state.", "r²SCAN+U+rVV10 can choose the wrong magnetic order, or give one to a crystal that really has none.", "A U can give moments to a compound with one d electron that really has none, as it does the metal SrVO₃, and VO₂, whose ions really pair."], "caution": "The crystal's structure or ground state is in some doubt; see the notes after the results.", "values": {"band_gap_eV": 3.53, "gap_type": "direct", "least_direct_gap_eV": 3.53, "sizes_of_the_largest_moments_within_atomic_spheres_μB": {"V": 0.74}}, "structure": {"cell": {"a": 5.505, "b": 5.507, "c": 12.138, "alpha": 76.91, "beta": 89.42, "gamma": 87.35}, "sites": [["V", "1a", 0, 0, 0], ["V", "1a", -0.0109, 0.5646, 0.6659], ["V", "1a", 0.4604, 0.0357, 0.6658], ["V", "1a", 0.458, 0.7139, 0.3335], ["V", "1a", 0.5542, 0.5077, 0.9999], ["V", "1a", 0.9579, 0.2144, 0.3334], ["O", "1a", 0.2624, 0.835, 0.6657], ["O", "1a", 0.2658, 0.5132, 0.3334], ["O", "1a", 0.7529, 0.7093, 0.9997], ["O", "1a", 0.764, 0.0153, 0.3332], ["O", "1a", 0.789, 0.2107, 1.0005], ["F", "1a", 0.0141, 0.9879, 0.8581], ["F", "1a", 0.0253, 0.3268, 0.191], ["F", "1a", 0.0226, 0.6704, 0.5212], ["F", "1a", 0.2524, 0.318, 0.6646], ["F", "1a", 0.251, 0.9956, 0.3352], ["F", "1a", 0.2731, 0.6791, -0.0008], ["F", "1a", 0.2622, 0.1664, 0], ["F", "1a", 0.5229, 0.4927, 0.8591], ["F", "1a", 0.519, 0.1609, 0.5239], ["F", "1a", 0.5183, 0.8332, 0.1909], ["F", "1a", 0.5144, 0.0222, 0.8077], ["F", "1a", 0.5213, 0.3542, 0.1409], ["F", "1a", 0.5241, 0.6855, 0.476], ["F", "1a", 0.7643, 0.3413, 0.6663], ["F", "1a", 0.7526, 0.4992, 0.3315], ["F", "1a", 0.7456, 0.8288, 0.6673], ["F", "1a", 1.0159, 0.8438, 0.1416], ["F", "1a", 1.027, 0.5218, 0.8105], ["F", "1a", 1.0194, 0.1904, 0.476]], "relaxed_in": "r²SCAN+U+rVV10 (U = 1 eV on V)", "starting_structure": "a calculated one from the Materials Project"}, "ground_state": {"method": "r²SCAN+U+rVV10", "program": "dft", "energy_above_hull_meV_per_atom": 19, "band_gap_eV": 1.76, "magnetic_order": "antiferromagnetic"}, "notes_on_the_results": {"notes": ["The remaining notes are on the crystal's structure and ground state.", "The crystal's relaxation moved far from the starting structure."]}, "run_times": {"this_property": ["HSE06 single point with band energies (60 atoms, 12 k-points, bands at 7 k-points, spin-polarised): 2.0 min on 32 vCPUs (AMD EPYC)."]}}